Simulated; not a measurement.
{"formula": "Re4Si7", "space_group": "Cm", "property": "relaxed structure and ground state", "method": {"name": "r²SCANh", "program": "dft", "in_general": "The crystal is relaxed with density functional theory in a plane-wave PAW code, using r²SCANh, a hybrid of r²SCAN with a tenth of exact exchange, with spin. DFT starts from a learned potential's guess (PET-MAD or PET-OMat) where that lies near the starting structure, and from the starting structure too where the guess goes far. A few collinear magnetic orders are tried wherever a moment survives, and the relaxation keeps the starting symmetry unless such an order lowers it. All this is at 0 K, for perfectly ordered crystals, without zero-point energy, spin–orbit coupling, a Hubbard U or long-range dispersion forces. Here r²SCAN relaxes each crystal first and searches its magnetic orders. r²SCANh then relaxes it again on a coarser k-mesh, and its energy is corrected to the usual mesh by the change that r²SCAN shows between the two. That leaves an error of about 2 meV per atom in an insulator, and up to 20 in a metal. Where both functionals give a crystal no moments and a gap of over 0.15 eV, and r²SCAN shows that the coarser mesh displaces its structure, that is corrected in the same way.", "caveats": ["The semiconductor called ReSi₂ lacks an eighth of that Si. This is Re₄Si₇, with those vacancies ordered."]}, "structure": {"cell": {"a": 23.096, "b": 3.13, "c": 8.268, "beta": 92.83}, "sites": [["Re", "2a", 0, 0, 0], ["Re", "2a", 0.1163, 0, 0.8588], ["Re", "2a", 0.2458, 0, 0.7396], ["Re", "2a", 0.3712, 0, 0.6079], ["Re", "2a", 0.4974, 0, 0.4778], ["Re", "2a", 0.6223, 0, 0.3676], ["Re", "2a", 0.7462, 0, 0.2566], ["Re", "2a", 0.8706, 0, 0.114], ["Si", "2a", 0.0381, 0, 0.2841], ["Si", "2a", 0.0776, 0, 0.5741], ["Si", "2a", 0.1729, 0, 0.13], ["Si", "2a", 0.2035, 0, 0.4495], ["Si", "2a", 0.3287, 0, 0.3123], ["Si", "2a", 0.3418, 0, 0.8926], ["Si", "2a", 0.4527, 0, 0.1849], ["Si", "2a", 0.5303, 0, 0.7796], ["Si", "2a", 0.5822, 0, 0.0716], ["Si", "2a", 0.6637, 0, 0.6768], ["Si", "2a", 0.7597, 0, 0.9703], ["Si", "2a", 0.7897, 0, 0.5457], ["Si", "2a", 0.9158, 0, 0.4166], ["Si", "2a", 0.9234, 0, 0.7951]], "relaxed_in": "r²SCANh", "starting_structure": "a calculated one from the Materials Project", "before_relaxation": {"space_group": "Cm", "cell": {"a": 23.299, "b": 3.159, "c": 8.344, "beta": 92.85}, "sites": [["Re", "2a", 0, 0, 0], ["Re", "2a", 0.1162, 0, 0.8603], ["Re", "2a", 0.2461, 0, 0.7404], ["Re", "2a", 0.3714, 0, 0.6063], ["Re", "2a", 0.4967, 0, 0.479], ["Re", "2a", 0.6219, 0, 0.3702], ["Re", "2a", 0.746, 0, 0.2569], ["Re", "2a", 0.8705, 0, 0.114], ["Si", "2a", 0.0378, 0, 0.2848], ["Si", "2a", 0.0777, 0, 0.5751], ["Si", "2a", 0.1742, 0, 0.1253], ["Si", "2a", 0.2032, 0, 0.4507], ["Si", "2a", 0.3285, 0, 0.3119], ["Si", "2a", 0.3433, 0, 0.8905], ["Si", "2a", 0.4525, 0, 0.1844], ["Si", "2a", 0.5306, 0, 0.7798], ["Si", "2a", 0.5824, 0, 0.0745], ["Si", "2a", 0.6639, 0, 0.6784], ["Si", "2a", 0.7619, 0, 0.9712], ["Si", "2a", 0.7896, 0, 0.5455], ["Si", "2a", 0.9153, 0, 0.4139], ["Si", "2a", 0.9261, 0, 0.7871]]}}, "values": {"volume_Å3_per_atom": 13.57, "density_g_per_cm3": 10.47, "formation_energy_eV_per_atom": -0.49, "band_gap_eV": 0.38, "least_direct_gap_eV": 0.6, "magnetic_order": "none"}, "notes_on_the_results": {"notes": ["Relaxed Re₄Si₇: space group Cm, 22 atoms in the primitive cell, 13.57 Å³ per atom, 10.47 g/cm³", "Neighbours: Re1, Re3, Re4 and Re7 have 8 Si at 2.39 to 2.59 Å and 4 Re at 2.98 to 3.19 Å. Re2 and Re5 have 8 Si at 2.46 to 2.59 Å and 4 Re at 2.98 to 3.19 Å. Re6 has 10 Si at 2.51 to 2.81 Å and 4 Re (1 at 3.05, 1 at 3.07 and 2 at 3.13 Å). Re8 has 9 Si at 2.47 to 2.96 Å and 4 Re (2 at 3.13, 1 at 3.16 and 1 at 3.18 Å). Si1, Si4 and Si9 have 5 Re at 2.46 to 2.57 Å and 5 Si at 2.52 to 2.70 Å. Si2 has 5 Re (1 at 2.48, 2 at 2.52 and 2 at 2.57 Å) and 5 Si (1 at 2.52, 2 at 2.59 and 2 at 2.64 Å). Si3 has 5 Re (2 at 2.50, 1 at 2.54 and 2 at 2.81 Å) and 5 Si (2 at 2.64, 1 at 2.70 and 2 at 2.91 Å). Si5, Si7, Si10, Si12 and Si13 have 5 Re at 2.47 to 2.68 Å and 4 Si at 2.62 to 2.67 Å. Si6 has 4 Re (2 at 2.47, 1 at 2.48 and 1 at 2.50 Å) and 4 Si (2 at 2.56 and 2 at 2.61 Å). Si8 has 5 Re (2 at 2.53, 1 at 2.57 and 2 at 2.59 Å) and 5 Si (2 at 2.59, 1 at 2.64 and 2 at 2.93 Å). Si11 has 4 Re (1 at 2.40, 2 at 2.48 and 1 at 2.77 Å) and 4 Si (2 at 2.56 and 2 at 2.91 Å). Si14 has 4 Re (1 at 2.39, 2 at 2.47 and 1 at 2.96 Å) and 4 Si (2 at 2.61 and 2 at 2.93 Å).", "Formation energy: −0.490 eV per atom, from hcp Re (space group P6_3/mmc) and Si (space group Fd-3m).", "Magnetism: no moments. No lower state with moments came from a search in r²SCAN, or from a start with high spins in r²SCANh.", "r²SCAN had relaxed the crystal to 13.68 Å³ per atom.", "Band gap (r²SCANh): 0.38 eV, indirect, from the zone-boundary point k = (1, 0, 0) to a point near k = (1, 0.16, 0). The least direct gap is 0.60 eV, at the zone-boundary point k = (1, 0, 0). Here k is in the reciprocal axes of the conventional cell. On this structure r²SCAN has no gap."]}, "run_times": {"this_calculation": ["The learned potential PET-MAD, first guess at the structure, which DFT may not use (22 atoms): 14 s on 4 vCPUs (AMD EPYC).", "r²SCAN single point, 6 runs (22 atoms): from 15 s (40 k-points, spin-polarised) to 38 s (400 k-points) on 16 vCPUs (Intel Xeon), summing to 2.7 min.", "r²SCAN single point (22 atoms, 45 k-points): 32 s on 4 vCPUs (Intel Xeon).", "r²SCAN relaxation (22 atoms, 144 k-points, 6 steps): 36 s on 16 vCPUs (Intel Xeon).", "r²SCANh single point, 3 runs (22 atoms): from 53 s (45 k-points) to 2.2 min (45 k-points, spin-polarised) on 16 vCPUs, summing to 4.7 min.", "r²SCANh single point (22 atoms, 45 k-points, spin-polarised): 7.1 min on 16 vCPUs (AMD EPYC).", "r²SCANh relaxation (22 atoms, 45 k-points, 6 steps): 2.3 min on 16 vCPUs (Intel Xeon).", "r²SCAN single point with band energies, 3 runs (22 atoms, 225 k-points): from 12 s (bands at 8 k-points) to 51 s (bands at 24 k-points) on 16 vCPUs (AMD EPYC), summing to 1.8 min.", "r²SCANh single point with band energies, 2 runs (22 atoms, 80 k-points): 68 s (bands at 3 k-points) and 2.8 min (bands at 5 k-points) on 16 vCPUs.", "Together these used 6.2 vCPU-hours."]}}